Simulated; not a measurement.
{"series": "A free film of monoclinic (P2₁/c) ZrO2 with (-111) faces, 6 layers of cations thick, at its crystal's own lattice, with both faces ended alike, doped with 1 × (2 N for O and 1 O vacancy) in the cell", "what_changes": "the ending", "about": "These values are gathered from the members' own records, and the series may have further members that aren't given here. A pair of members is compared in the methods that have both. The methods disagree on it if two put it in opposite orders, each by more than any stated margin, and it's otherwise too close to tell if one is within that margin. Signs are counted likewise. A percentage is null where the mean size is within the margin. Agreement between methods doesn't show that they're right.", "quantities": [{"quantity": "the segregation energy from the middle to the top layer, in eV for each atom of the first-named dopant", "methods_and_checks": ["Single points, in VASP unless another code is named, on r²SCAN+rVV10 structures that the learned potential PET-MAD searched, at 0 K with static nuclei. One-shot HSE06 is HSE06's energy and levels on r²SCAN+rVV10's orbitals, without self-consistency. Each member is in the lowest form that was found to keep its phase and its dopants' depth, and their sites in those needn't be alike. r²SCAN+rVV10's segregation energies, against 4 estimated from annealed surfaces (Y in ZrO2 and Al2O3, Ca in MgO and Mg in Al2O3): 143% off on average (our mark is 50%), and 3 are too large in size; 4 of 4 have the right sign. This missed our marks. Their trends across dopants, and the solution energies, are unchecked. A search with twice the effort, from another seed, found a lower form, by over 0.05 eV a cell, in 3 of 35 of the dopants' depths that keep their phase. The largest gain was 1.05 eV a cell, or 70% of their mean solution energy."], "members": [{"member": "bare", "note": "Its record lists doubts. With the dopants in the second layer, the O vacancy has ended at or partly at the top face, so the values there include its own segregation.", "r²SCAN+rVV10": -0.543, "r²SCAN": -0.512, "PBEsol": -0.49, "LDA": -0.535, "one-shot HSE06": -0.49}, {"member": "2 × (H2O taken up) on each face", "r²SCAN+rVV10": -2.064, "r²SCAN": -2.027, "PBEsol": -1.787, "LDA": -1.876, "one-shot HSE06": -1.906}], "agreement": {"margin": 0.03, "all methods": {"on_each_member's_sign": {"agree": 2, "disagree": 0}, "on_each_pair's_order": {"agree": 1, "disagree": 0}}, "r²SCAN against r²SCAN+rVV10": {"on_each_member's_sign": {"agree": 2, "disagree": 0}, "on_each_pair's_order": {"agree": 1, "disagree": 0}, "mean_difference": 0.034, "mean_absolute_difference_as_percent_of_the_mean_size": 2.6, "mean_absolute_difference_in_changes_between_members_as_percent_of_their_mean_size": 0.4}, "PBEsol against r²SCAN+rVV10": {"on_each_member's_sign": {"agree": 2, "disagree": 0}, "on_each_pair's_order": {"agree": 1, "disagree": 0}, "mean_difference": 0.165, "mean_absolute_difference_as_percent_of_the_mean_size": 12.7, "mean_absolute_difference_in_changes_between_members_as_percent_of_their_mean_size": 14.7}, "LDA against r²SCAN+rVV10": {"on_each_member's_sign": {"agree": 2, "disagree": 0}, "on_each_pair's_order": {"agree": 1, "disagree": 0}, "mean_difference": 0.098, "mean_absolute_difference_as_percent_of_the_mean_size": 7.5, "mean_absolute_difference_in_changes_between_members_as_percent_of_their_mean_size": 11.8}, "one-shot HSE06 against r²SCAN+rVV10": {"on_each_member's_sign": {"agree": 2, "disagree": 0}, "on_each_pair's_order": {"agree": 1, "disagree": 0}, "mean_difference": 0.106, "mean_absolute_difference_as_percent_of_the_mean_size": 8.1, "mean_absolute_difference_in_changes_between_members_as_percent_of_their_mean_size": 6.9}}}, {"quantity": "the segregation energy from the middle to the second layer, in eV for each atom of the first-named dopant", "methods_and_checks": ["Single points, in VASP unless another code is named, on r²SCAN+rVV10 structures that the learned potential PET-MAD searched, at 0 K with static nuclei. One-shot HSE06 is HSE06's energy and levels on r²SCAN+rVV10's orbitals, without self-consistency. Each member is in the lowest form that was found to keep its phase and its dopants' depth, and their sites in those needn't be alike. r²SCAN+rVV10's segregation energies, against 4 estimated from annealed surfaces (Y in ZrO2 and Al2O3, Ca in MgO and Mg in Al2O3): 143% off on average (our mark is 50%), and 3 are too large in size; 4 of 4 have the right sign. This missed our marks. Their trends across dopants, and the solution energies, are unchecked. A search with twice the effort, from another seed, found a lower form, by over 0.05 eV a cell, in 3 of 35 of the dopants' depths that keep their phase. The largest gain was 1.05 eV a cell, or 70% of their mean solution energy."], "members": [{"member": "bare", "note": "Its record lists doubts. With the dopants in the second layer, the O vacancy has ended at or partly at the top face, so the values there include its own segregation.", "r²SCAN+rVV10": -0.496, "r²SCAN": -0.438, "PBEsol": -0.45, "LDA": -0.568, "one-shot HSE06": -0.447}, {"member": "2 × (H2O taken up) on each face", "r²SCAN+rVV10": -0.034, "r²SCAN": -0.026, "PBEsol": -0.041, "LDA": -0.053, "one-shot HSE06": -0.013}], "agreement": {"margin": 0.03, "all methods": {"on_each_member's_sign": {"agree": 1, "disagree": 0, "too_close_to_tell": 1}, "on_each_pair's_order": {"agree": 1, "disagree": 0}}, "r²SCAN against r²SCAN+rVV10": {"on_each_member's_sign": {"agree": 1, "disagree": 0, "too_close_to_tell": 1}, "on_each_pair's_order": {"agree": 1, "disagree": 0}, "mean_difference": 0.033, "mean_absolute_difference_as_percent_of_the_mean_size": 12.5, "mean_absolute_difference_in_changes_between_members_as_percent_of_their_mean_size": 10.8}, "PBEsol against r²SCAN+rVV10": {"on_each_member's_sign": {"agree": 2, "disagree": 0}, "on_each_pair's_order": {"agree": 1, "disagree": 0}, "mean_difference": 0.0195, "mean_absolute_difference_as_percent_of_the_mean_size": 10.0, "mean_absolute_difference_in_changes_between_members_as_percent_of_their_mean_size": 11.5}, "LDA against r²SCAN+rVV10": {"on_each_member's_sign": {"agree": 2, "disagree": 0}, "on_each_pair's_order": {"agree": 1, "disagree": 0}, "mean_difference": -0.0455, "mean_absolute_difference_as_percent_of_the_mean_size": 17.2, "mean_absolute_difference_in_changes_between_members_as_percent_of_their_mean_size": 11.5}, "one-shot HSE06 against r²SCAN+rVV10": {"on_each_member's_sign": {"agree": 1, "disagree": 0, "too_close_to_tell": 1}, "on_each_pair's_order": {"agree": 1, "disagree": 0}, "mean_difference": 0.035, "mean_absolute_difference_as_percent_of_the_mean_size": 13.2, "mean_absolute_difference_in_changes_between_members_as_percent_of_their_mean_size": 6.1}}}, {"quantity": "the segregation energy from the second to the top layer, in eV for each atom of the first-named dopant", "methods_and_checks": ["Single points, in VASP unless another code is named, on r²SCAN+rVV10 structures that the learned potential PET-MAD searched, at 0 K with static nuclei. One-shot HSE06 is HSE06's energy and levels on r²SCAN+rVV10's orbitals, without self-consistency. Each member is in the lowest form that was found to keep its phase and its dopants' depth, and their sites in those needn't be alike. r²SCAN+rVV10's segregation energies, against 4 estimated from annealed surfaces (Y in ZrO2 and Al2O3, Ca in MgO and Mg in Al2O3): 143% off on average (our mark is 50%), and 3 are too large in size; 4 of 4 have the right sign. This missed our marks. Their trends across dopants, and the solution energies, are unchecked. A search with twice the effort, from another seed, found a lower form, by over 0.05 eV a cell, in 3 of 35 of the dopants' depths that keep their phase. The largest gain was 1.05 eV a cell, or 70% of their mean solution energy."], "members": [{"member": "bare", "note": "Its record lists doubts. With the dopants in the second layer, the O vacancy has ended at or partly at the top face, so the values there include its own segregation.", "r²SCAN+rVV10": -0.048, "r²SCAN": -0.074, "PBEsol": -0.04, "LDA": 0.033, "one-shot HSE06": -0.043}, {"member": "2 × (H2O taken up) on each face", "r²SCAN+rVV10": -2.03, "r²SCAN": -2.001, "PBEsol": -1.746, "LDA": -1.824, "one-shot HSE06": -1.893}], "agreement": {"margin": 0.03, "all methods": {"on_each_member's_sign": {"agree": 1, "disagree": 1}, "on_each_pair's_order": {"agree": 1, "disagree": 0}}, "r²SCAN against r²SCAN+rVV10": {"on_each_member's_sign": {"agree": 2, "disagree": 0}, "on_each_pair's_order": {"agree": 1, "disagree": 0}, "mean_difference": 0.0015, "mean_absolute_difference_as_percent_of_the_mean_size": 2.6, "mean_absolute_difference_in_changes_between_members_as_percent_of_their_mean_size": 2.8}, "PBEsol against r²SCAN+rVV10": {"on_each_member's_sign": {"agree": 2, "disagree": 0}, "on_each_pair's_order": {"agree": 1, "disagree": 0}, "mean_difference": 0.146, "mean_absolute_difference_as_percent_of_the_mean_size": 14.1, "mean_absolute_difference_in_changes_between_members_as_percent_of_their_mean_size": 13.9}, "LDA against r²SCAN+rVV10": {"on_each_member's_sign": {"agree": 1, "disagree": 1}, "on_each_pair's_order": {"agree": 1, "disagree": 0}, "mean_difference": 0.143, "mean_absolute_difference_as_percent_of_the_mean_size": 13.8, "mean_absolute_difference_in_changes_between_members_as_percent_of_their_mean_size": 6.3}, "one-shot HSE06 against r²SCAN+rVV10": {"on_each_member's_sign": {"agree": 2, "disagree": 0}, "on_each_pair's_order": {"agree": 1, "disagree": 0}, "mean_difference": 0.071, "mean_absolute_difference_as_percent_of_the_mean_size": 6.8, "mean_absolute_difference_in_changes_between_members_as_percent_of_their_mean_size": 6.7}}}, {"quantity": "the solution energy in the middle, against free NH3 and H2O at 0 K, in eV for each atom of the first-named dopant", "methods_and_checks": ["Single points, in VASP unless another code is named, on r²SCAN+rVV10 structures that the learned potential PET-MAD searched, at 0 K with static nuclei. One-shot HSE06 is HSE06's energy and levels on r²SCAN+rVV10's orbitals, without self-consistency. Each member is in the lowest form that was found to keep its phase and its dopants' depth, and their sites in those needn't be alike. r²SCAN+rVV10's segregation energies, against 4 estimated from annealed surfaces (Y in ZrO2 and Al2O3, Ca in MgO and Mg in Al2O3): 143% off on average (our mark is 50%), and 3 are too large in size; 4 of 4 have the right sign. This missed our marks. Their trends across dopants, and the solution energies, are unchecked. A search with twice the effort, from another seed, found a lower form, by over 0.05 eV a cell, in 3 of 35 of the dopants' depths that keep their phase. The largest gain was 1.05 eV a cell, or 70% of their mean solution energy."], "members": [{"member": "bare", "note": "Its record lists doubts. With the dopants in the second layer, the O vacancy has ended at or partly at the top face, so the values there include its own segregation.", "r²SCAN+rVV10": 3.262, "r²SCAN": 3.186, "PBEsol": 2.896, "LDA": 3.16, "one-shot HSE06": 2.96}, {"member": "2 × (H2O taken up) on each face", "r²SCAN+rVV10": 3.246, "r²SCAN": 3.177, "PBEsol": 2.875, "LDA": 3.128, "one-shot HSE06": 2.954}], "agreement": {"margin": 0.03, "all methods": {"on_each_member's_sign": {"agree": 2, "disagree": 0}, "on_each_pair's_order": {"agree": 0, "disagree": 0, "too_close_to_tell": 1}}, "r²SCAN against r²SCAN+rVV10": {"on_each_member's_sign": {"agree": 2, "disagree": 0}, "on_each_pair's_order": {"agree": 0, "disagree": 0, "too_close_to_tell": 1}, "mean_difference": -0.0725, "mean_absolute_difference_as_percent_of_the_mean_size": 2.2, "mean_absolute_difference_in_changes_between_members_as_percent_of_their_mean_size": null}, "PBEsol against r²SCAN+rVV10": {"on_each_member's_sign": {"agree": 2, "disagree": 0}, "on_each_pair's_order": {"agree": 0, "disagree": 0, "too_close_to_tell": 1}, "mean_difference": -0.369, "mean_absolute_difference_as_percent_of_the_mean_size": 11.3, "mean_absolute_difference_in_changes_between_members_as_percent_of_their_mean_size": null}, "LDA against r²SCAN+rVV10": {"on_each_member's_sign": {"agree": 2, "disagree": 0}, "on_each_pair's_order": {"agree": 0, "disagree": 0, "too_close_to_tell": 1}, "mean_difference": -0.11, "mean_absolute_difference_as_percent_of_the_mean_size": 3.4, "mean_absolute_difference_in_changes_between_members_as_percent_of_their_mean_size": null}, "one-shot HSE06 against r²SCAN+rVV10": {"on_each_member's_sign": {"agree": 2, "disagree": 0}, "on_each_pair's_order": {"agree": 0, "disagree": 0, "too_close_to_tell": 1}, "mean_difference": -0.297, "mean_absolute_difference_as_percent_of_the_mean_size": 9.1, "mean_absolute_difference_in_changes_between_members_as_percent_of_their_mean_size": null}}}, {"quantity": "the solution energy in the top layer, against free NH3 and H2O at 0 K, in eV for each atom of the first-named dopant", "methods_and_checks": ["Single points, in VASP unless another code is named, on r²SCAN+rVV10 structures that the learned potential PET-MAD searched, at 0 K with static nuclei. One-shot HSE06 is HSE06's energy and levels on r²SCAN+rVV10's orbitals, without self-consistency. Each member is in the lowest form that was found to keep its phase and its dopants' depth, and their sites in those needn't be alike. r²SCAN+rVV10's segregation energies, against 4 estimated from annealed surfaces (Y in ZrO2 and Al2O3, Ca in MgO and Mg in Al2O3): 143% off on average (our mark is 50%), and 3 are too large in size; 4 of 4 have the right sign. This missed our marks. Their trends across dopants, and the solution energies, are unchecked. A search with twice the effort, from another seed, found a lower form, by over 0.05 eV a cell, in 3 of 35 of the dopants' depths that keep their phase. The largest gain was 1.05 eV a cell, or 70% of their mean solution energy."], "members": [{"member": "bare", "note": "Its record lists doubts. With the dopants in the second layer, the O vacancy has ended at or partly at the top face, so the values there include its own segregation.", "r²SCAN+rVV10": 2.718, "r²SCAN": 2.674, "PBEsol": 2.406, "LDA": 2.625, "one-shot HSE06": 2.47}, {"member": "2 × (H2O taken up) on each face", "r²SCAN+rVV10": 1.182, "r²SCAN": 1.149, "PBEsol": 1.088, "LDA": 1.251, "one-shot HSE06": 1.049}], "agreement": {"margin": 0.03, "all methods": {"on_each_member's_sign": {"agree": 2, "disagree": 0}, "on_each_pair's_order": {"agree": 1, "disagree": 0}}, "r²SCAN against r²SCAN+rVV10": {"on_each_member's_sign": {"agree": 2, "disagree": 0}, "on_each_pair's_order": {"agree": 1, "disagree": 0}, "mean_difference": -0.0385, "mean_absolute_difference_as_percent_of_the_mean_size": 2.0, "mean_absolute_difference_in_changes_between_members_as_percent_of_their_mean_size": 0.7}, "PBEsol against r²SCAN+rVV10": {"on_each_member's_sign": {"agree": 2, "disagree": 0}, "on_each_pair's_order": {"agree": 1, "disagree": 0}, "mean_difference": -0.203, "mean_absolute_difference_as_percent_of_the_mean_size": 10.4, "mean_absolute_difference_in_changes_between_members_as_percent_of_their_mean_size": 14.2}, "LDA against r²SCAN+rVV10": {"on_each_member's_sign": {"agree": 2, "disagree": 0}, "on_each_pair's_order": {"agree": 1, "disagree": 0}, "mean_difference": -0.012, "mean_absolute_difference_as_percent_of_the_mean_size": 4.2, "mean_absolute_difference_in_changes_between_members_as_percent_of_their_mean_size": 10.5}, "one-shot HSE06 against r²SCAN+rVV10": {"on_each_member's_sign": {"agree": 2, "disagree": 0}, "on_each_pair's_order": {"agree": 1, "disagree": 0}, "mean_difference": -0.19, "mean_absolute_difference_as_percent_of_the_mean_size": 9.8, "mean_absolute_difference_in_changes_between_members_as_percent_of_their_mean_size": 7.5}}}, {"quantity": "the change in the top's vacuum level over the bottom's, with the dopants in the top layer, in eV", "methods_and_checks": [{"for": ["bare"], "about": "Single points, in VASP unless another code is named, on r²SCAN+rVV10 structures that the learned potential PET-MAD searched, at 0 K with static nuclei. One-shot HSE06 is HSE06's energy and levels on r²SCAN+rVV10's orbitals, without self-consistency. Each member is in the lowest form that was found to keep its phase and its dopants' depth, and their sites in those needn't be alike. It hasn't been checked against measurements. A search with twice the effort, from another seed, found a lower form, by over 0.05 eV a cell, in 3 of 35 of the dopants' depths that keep their phase. The largest gain was 1.05 eV a cell, or 70% of their mean solution energy. A doped film often has several nearly tied forms, and which is lowest can change the vacuum's step by 1 eV, or as much as its whole size."}, {"for": ["2 × (H2O taken up) on each face"], "about": "Single points, in VASP unless another code is named, on r²SCAN+rVV10 structures that the learned potential PET-MAD searched, at 0 K with static nuclei. One-shot HSE06 is HSE06's energy and levels on r²SCAN+rVV10's orbitals, without self-consistency. Each member is in the lowest form that was found to keep its phase and its dopants' depth, and their sites in those needn't be alike. It hasn't been checked against measurements. A search with twice the effort, from another seed, found a lower form, by over 0.05 eV a cell, in 3 of 35 of the dopants' depths that keep their phase. The largest gain was 1.05 eV a cell, or 70% of their mean solution energy. With hydrogen on the faces, the levels depend on which of several nearly tied arrangements is lowest. In 33 of our first 94 watered films with several forms, those within 0.1 eV of each other differed by over 0.5 eV in the vacuum's step, and by up to 1.9 eV, or 30% of an ionisation energy. A doped film often has several nearly tied forms, and which is lowest can change the vacuum's step by 1 eV, or as much as its whole size."}], "members": [{"member": "bare", "note": "Its record lists doubts. With the dopants in the second layer, the O vacancy has ended at or partly at the top face, so the values there include its own segregation.", "r²SCAN+rVV10": -0.9, "r²SCAN": -0.9, "PBEsol": -0.83, "LDA": -0.83}, {"member": "2 × (H2O taken up) on each face", "r²SCAN+rVV10": -0.83, "r²SCAN": -0.84, "PBEsol": -0.82, "LDA": -0.84}], "agreement": {"margin": 0.05, "all methods": {"on_each_member's_sign": {"agree": 2, "disagree": 0}, "on_each_pair's_order": {"agree": 0, "disagree": 0, "too_close_to_tell": 1}}, "r²SCAN against r²SCAN+rVV10": {"on_each_member's_sign": {"agree": 2, "disagree": 0}, "on_each_pair's_order": {"agree": 1, "disagree": 0}, "mean_difference": -0.005, "mean_absolute_difference_as_percent_of_the_mean_size": 0.6, "mean_absolute_difference_in_changes_between_members_as_percent_of_their_mean_size": 14.3}, "PBEsol against r²SCAN+rVV10": {"on_each_member's_sign": {"agree": 2, "disagree": 0}, "on_each_pair's_order": {"agree": 0, "disagree": 0, "too_close_to_tell": 1}, "mean_difference": 0.04, "mean_absolute_difference_as_percent_of_the_mean_size": 4.6, "mean_absolute_difference_in_changes_between_members_as_percent_of_their_mean_size": 85.7}, "LDA against r²SCAN+rVV10": {"on_each_member's_sign": {"agree": 2, "disagree": 0}, "on_each_pair's_order": {"agree": 0, "disagree": 0, "too_close_to_tell": 1}, "mean_difference": 0.03, "mean_absolute_difference_as_percent_of_the_mean_size": 4.6, "mean_absolute_difference_in_changes_between_members_as_percent_of_their_mean_size": 114.3}}}]}